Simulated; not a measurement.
{"formula": "C4H14CdCl4N2", "space_group": "P2_1/c", "property": "surface energy and band edges", "of": {"face": "(0 0 1)", "termination": "HCl, with H at 0.75 Å beneath it as cut"}, "method": {"name": "r²SCAN+rVV10 on a slab, with HSE06 for the band edges that are marked so", "program": "dft", "known_error": "In our tests on ten faces, ionisation energies were on average 0.4 eV off in HSE06 and 0.8 in r²SCAN, and up to 1.1 and 1.7 too low (MgO), and seven faces' affinities 0.3 and 0.4 eV off on average, and up to 0.9 and 1.2; the surface energy is untested."}, "notes": ["Layers, chains or molecules can stay where the learned potential left them, with forces under the limit, so the outer atoms' moves are unsure.", "The cut isn't flat, but goes round some atoms.", "The slab is bare and stoichiometric. A learned potential (PET-OMat) chose its cut and starting positions, from which r²SCAN+rVV10 relaxed it, with its middle held. A reconstruction may have been missed.", "The remaining notes are on the crystal's structure and ground state.", "The gap in r²SCAN+rVV10 is typically 20 to 30% too narrow, by our tests."], "values": {"surface_energy_J_per_m2": 0.25, "ionisation_energy_eV": 7.35, "electron_affinity_eV": 3.23, "ionisation_energy_hse06_eV": 7.86, "electron_affinity_hse06_eV": 2.97, "gap_at_face_eV": 4.12, "tensile_surface_stress_averaged_over_directions_N_per_m": 0.0, "outer_atoms_move_out_from_slab_middle_A": {"H": -0.05, "Cl": -0.4}}, "structure": {"cell": {"a": 9.315, "b": 7.538, "c": 7.639, "beta": 102.44}, "sites": [["N", "4e", 0.2275, 0.0337, 0.567], ["H", "4e", 0.1587, 0.4626, 0.1552], ["H", "4e", 0.1696, -0.0228, 0.4502], ["H", "4e", 0.2512, 0.165, 0.5439], ["H", "4e", 0.3197, 0.7051, 0.168], ["H", "4e", 0.4135, 0.5145, 0.2701], ["H", "4e", 0.4041, 0.6405, 0.8864], ["H", "4e", 0.4532, 0.1864, 0.4281], ["Cd", "2a", 0, 0, 0], ["C", "4e", 0.3608, 0.5746, 0.1426], ["C", "4e", 0.4637, 0.5877, 0.0149], ["Cl", "4e", 0.0361, 0.7384, 0.7678], ["Cl", "4e", 0.2735, 0.0519, 0.0604]], "relaxed_in": "r²SCAN+rVV10", "starting_structure": "a measured one from the Crystallography Open Database", "slab": {"atoms": 150, "thickness_A": 22.4, "surface_cell": {"a": 7.54, "b": 9.32, "gamma": 90.0}}}, "ground_state": {"method": "r²SCAN+rVV10", "program": "dft", "energy_above_hull_meV_per_atom": 48, "magnetic_order": "none"}, "notes_on_the_results": {"notes": ["The cut breaks 2.8 Cd–Cl (2.72 Å) bonds per nm², besides 2.8 H–Cl (2.32 Å) contacts and 2.8 H···Cl (2.53 Å) hydrogen bonds, for the two new faces together.", "Another cut of this face gives 0.23 J/m²."]}, "run_times": {"this_property": ["The learned potential PET-OMat, first guess at the structure, which DFT may not use (50 atoms): 22 s on 4 vCPUs (AMD EPYC).", "The learned potential PET-OMat, screening and relaxations of candidate slabs, 4 runs: from 6.2 min (at most 128 atoms, 1 face) to 30 min (at most 200 atoms, 5 faces) on 16 vCPUs (AMD EPYC), summing to 58 min.", "r²SCAN+rVV10 relaxation in a fixed cell, 8 runs (cell with vacuum): from 38 s (100 atoms, 4 k-points, 6 steps) to 70 s (150 atoms, 6 k-points, 8 steps) on 16 vCPUs (AMD EPYC), summing to 7.2 min.", "r²SCAN+rVV10 single point, 19 runs: from 10 s (50 atoms, 36 k-points) to 4.5 min (150 atoms, 36 k-points, cell with vacuum) on 16 vCPUs (AMD EPYC), summing to 14 min.", "r²SCAN+rVV10 single point with band energies, 6 runs: from 7 s (50 atoms, 12 k-points, bands at 1 k-point) to 93 s (150 atoms, 9 k-points, bands at 17 k-points, cell with vacuum) on 16 vCPUs (AMD EPYC), summing to 6.2 min.", "HSE06 single point with band energies (50 atoms, 12 k-points, bands at 3 k-points): 25 s on 16 vCPUs (AMD EPYC).", "HSE06 single point, 4 runs (100 atoms, 4 k-points, cell with vacuum): 65 to 90 s each on 16 vCPUs (AMD EPYC), summing to 5.0 min.", "Together these used 24 vCPU-hours.", "These runs were for 5 cuts of its faces together."]}}